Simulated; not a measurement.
{"formula": "BaMg3TiN4", "space_group": "Cm", "property": "point defect", "of": {"defect": "Al on Ti's site"}, "method": {"name": "HSE06 supercell at one k-point, with the atoms held where r²SCAN left them after a search in PBEsol, and corrected for its size", "program": "VASP 6.6.1, with our DFT code for the band gap and the permittivities, and pydefect 0.10.1 for the correction", "known_error": "Only two deep acceptors' levels were checked, which were 0.06 and 0.13 eV deeper than measured; it binds localised holes less deeply than our study in r²SCAN, by up to 2 eV in the widest gaps."}, "notes": ["Charges from +1 to −1 were calculated, in a supercell of 72 atoms whose images lie 11.0 Å apart. There, at one mean-value k-point, away from Γ, VASP relaxed eight defect structures with PBEsol, and then, with r²SCAN, the best at each charge that the defect held. A relaxation stops, often at its first step in the second functional, once it is predicted to gain under 4 meV more in the first or 8 meV in the second, and that gain is counted. One that runs out of steps may have up to 50 meV left. The size correction (after Kumagai and Oba) uses a static permittivity of 14.8 to 17.2 by axis.", "Only the nearest neighbours are listed, so longer bonds may be left out.", "The remaining notes are on the crystal's structure and ground state.", "The gap in r²SCAN is typically 20 to 30% too narrow, by our tests."], "caution": "Some of these results are doubtful; see the notes after them.", "structure": {"cell": {"a": 11.807, "b": 3.516, "c": 8.434, "beta": 134.28}, "sites": [["Ba", "2a", 0, 0, 0], ["Mg", "2a", 0.1848, 0, 0.5553], ["Mg", "2a", 0.3748, 0, 0.1948], ["Mg", "2a", 0.651, 0, 0.8303], ["Ti", "2a", 0.8204, 0, 0.4572], ["N", "2a", 0.2541, 0, 0.8546], ["N", "2a", 0.4044, 0, 0.6183], ["N", "2a", 0.62, 0, 0.3696], ["N", "2a", 0.7781, 0, 0.1967]], "relaxed_in": "r²SCAN", "starting_structure": "a calculated one, made by putting other elements into a structure from the Materials Project or the Crystallography Open Database and relaxing it with the learned potential PET-OMat"}, "values": {"host_band_gap_eV": 3.33, "stable_charges": [0, -1], "further_charges_may_be_stable": true, "transition_levels": [{"charges": "0/-1", "above_valence_band_eV": 0.45, "below_conduction_band_eV": 2.88}]}, "ground_state": {"method": "r²SCAN", "program": "our DFT code", "energy_above_hull_meV_per_atom": 0, "magnetic_order": "none"}, "notes_on_the_results": {"notes": ["VASP then ran HSE06 on three of the defect's structures and on the perfect cell, with the atoms held. Those are the states that were stable in r²SCAN or might become so, and the hybrid hasn't tested any other charge. The valence-band top is the perfect cell's highest level, moved by r²SCAN's step from its k-point to the true top, and the gap of 3.3 eV is HSE06's by our DFT code.", "As the Fermi level rises through the gap, the defect's charge goes from 0 to −1. (0/−1) lies 0.45 eV above the valence-band top and 2.88 eV below the conduction-band bottom. No positive state was found to be stable in the gap (but no starting structure put a second hole into the first one's distortion).", "Counting from the valence-band top, the study from r²SCAN's energies, in the same gap, has (0/−1) at 0.46 eV. That study's energy at a charge of 0 isn't plain r²SCAN's, whose self-interaction tends to spread a carrier. The trapped hole's energy is taken from its orbital, as calculated in the same structure without that carrier.", "At a charge of −1, it has 4 N at 1.87 to 1.99 Å, where Ti had 4 N at 1.88 to 2.01 Å. At a charge of 0, with one unpaired electron and 63% of the atoms' spin on one N, it has 4 N at 1.87 to 2.00 Å, where Ti had 4 N at 1.88 to 2.01 Å.", "With self-interaction taken out, the study in r²SCAN traps a hole 0.46 eV from the valence-band top, at a charge of 0. Methods can differ by half an eV or more on such a carrier, even on one structure.", "HSE06 often makes so wide a gap too narrow, by a few tenths of an eV or, in the widest, by over 2 eV, so levels may lie further from one edge or both than is given, and one just inside the true gap may be missed."]}, "run_times": {"this_property": ["Our DFT code, r²SCAN single point (9 atoms, 81 k-points): 16 s on 4 vCPUs (Intel Xeon).", "Our DFT code, HSE06 single point with band energies (9 atoms, 81 k-points, bands at 8 k-points): 83 s on 16 vCPUs (AMD EPYC).", "Our DFT code, r²SCAN single point with band energies (9 atoms, 192 k-points, bands at 4 k-points): 18 s on 4 vCPUs (Intel Xeon).", "Our DFT code, r²SCAN DFPT Γ-point phonons, permittivity and Born charges with their ground state (9 atoms, 144 k-points, further k-points of its own for the field's response): 22 s on 16 vCPUs (AMD EPYC).", "pydefect, finite-size charge corrections, 14 runs: 1 to 4 s each on 4 vCPUs (AMD EPYC), summing to 30 s.", "Its runs, timed or not, include those on the perfect crystal, and the semilocal search for the defect's structures."]}}